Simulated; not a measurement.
{"step": "CH3NH* → CH2NH* + H*", "face": "Ni₂Al₃(10-11)", "about": "Part of a network of reactions for the thermal atomic layer deposition of Ni2Al3 on itself. The slab was cut from the crystal at rev-vdW-DF2's lattice (a = 4.023, c = 4.895 Å), and is 8.5 Å thick, with its lowest 56% of atoms held and Al outermost. In rev-vdW-DF2 it had the lowest surface energy of 27 endings of 9 low-index faces that aren't polar, each in its smallest cell, at chemical potentials midway between those of the film's equilibria with its two neighbouring solids. In rev-vdW-DF2's tests of this slab with Cl, CO and an adatom, a finer k-mesh than the energies' moved an energy of adsorption by up to 0.01 eV (0.9%), a wider cell (where the site was the same) by 0.01 eV (0.9%), and more held layers by 0.04 eV (2.9%), where the percentages are of those energies' mean size.", "method": "Plane-wave PAW DFT in our DFT code. rev-vdW-DF2 made the structures and vibrations, from starts that learned potentials proposed, and r²SCAN+rVV10, optB88-vdW and RPBE are single points on those structures. optB88-vdW is close kin to rev-vdW-DF2, so their agreement shows little, and RPBE has no dispersion, so it binds large fragments too weakly. A star marks what is adsorbed. Each fragment is alone in its cell on a clean face, where a film that grows is crowded and rough. Energies are electronic, with no zero-point energy unless they say so. The slab is Al60Ni30, with its lowest 50 atoms held, in a cell of 1.21 nm² by 25 Å, with a dipole correction. Its k-mesh is 2×2 shifted for structures and 3×3 for energies, which are extrapolated from a Gaussian smearing of 0.2 eV. Each energy had a search for lower electronic states. rev-vdW-DF2's also tested for a magnet, and the other methods have spin only where it found one. Wavenumbers are with the slab held still, so by the reduced mass the stretch of a bond to one of its atoms is too low, by up to about half where that atom is much the lighter. Reactants and products are each at their lowest found, and apart, from runs that aren't among those timed here. Atoms count as bonded within 1.22 times the sum of their covalent radii plus 0.1 Å, and hollows of different stacking aren't told apart.", "search": "The learned potential PET-MAD began 18 scans and 40 guesses with the bonds half made, and refined the lowest, which it also tried at 24 other places. Another learned potential climbed from 32 copies of the lowest tops. DFT tried 3 of the lowest paths, and a lower one may exist. Moves between sites and conformers are taken to be faster than the step. One calculator jumped between all these structures, which is the likely cause of any warning on its trajectory's energy.", "known_errors": ["Against 15 barriers of small molecules on Ru, Rh, Ir and NiAl, derived from measurements (three are those of functionals that match molecular beams, one of them RPBE), the mean absolute error was 0.41 eV (46% of the mean size) in rev-vdW-DF2, 0.50 (55%) in r²SCAN+rVV10, 0.35 (39%) in optB88-vdW and 0.16 (18%) in RPBE. On average rev-vdW-DF2 put the 7 from the gas 0.56 eV (77%) too low, the 5 splittings on the surface 0.29 eV (31%) too low and the 3 recombinations 0.28 eV (22%) too high. In rev-vdW-DF2, 29 differences between them of over 0.2 eV (0.87 on average) were 58% off, and 86% had the right sign. So rev-vdW-DF2 missed our pass mark (0.2 eV and 25%, with differences under 50% off and 85% right in sign). RPBE met it. Trends between faces are barely tested. No measured case had a halogen, a precursor or a large ligand, or was on Mo or a silicide.", "A random 162 steps were searched again on PET-MAD alone, about three times as hard and from another seed. In rev-vdW-DF2 its top was over 0.1 eV lower (about 14% of a typical barrier) in 24, and that much higher in 11. Only 10 of the lower ones were converged saddles that lead to the products, and those were at most 0.5 eV lower.", "As a test of the program alone, VASP made r²SCAN+rVV10 single points on the same structures for 1099 steps of smaller fragments without spin. Its barriers differed from our DFT code's by a mean 0.004 eV (0.6% of their mean size), and by at most 0.03."], "outcome": "The top is a saddle that was converged on DFT's forces, with a negative curvature along its mode. DFT relaxations from its two sides gave the structures before and after it. Those could stop at 0.05 eV/Å, so either may be a shelf and no true minimum.", "top_above_the_reactants_eV": {"rev-vdW-DF2": 1.34, "r²SCAN+rVV10": 1.42, "optB88-vdW": 1.31, "RPBE": 1.39, "range": "0.11 eV, 8% of their mean size (0.11 eV without RPBE)"}, "reaction_energy_eV": {"rev-vdW-DF2": 0.06, "r²SCAN+rVV10": 0.07, "optB88-vdW": -0.02, "RPBE": 0.16, "range": "0.18 eV, of values near zero (0.09 eV without RPBE)", "signs": "too near zero to tell"}, "rates": {"about": "By transition-state theory, at kT/h over the highest in free energy of the top and the two sides, with no tunnelling, diffusion or count of equivalent paths. Where two fragments meet, a constant is per site, and is to be multiplied by both coverages. The adsorbate's atoms vibrate harmonically on a rigid slab, with imaginary modes and those under 50 cm⁻¹ raised to that, which understates the entropy of what is loosely bound.", "°C": [200, 300, 400], "forward": {"rev-vdW-DF2_zero_point_change_to_the_top_eV": -0.16, "rev-vdW-DF2_prefactor_over_the_top_at_300_°C_per_s": "5.7e+12", "log10_rate_constant_per_s": {"rev-vdW-DF2": [0.1, 2.4, 4.0], "r²SCAN+rVV10": [-0.8, 1.6, 3.3], "optB88-vdW": [0.4, 2.6, 4.2], "RPBE": [-0.4, 1.9, 3.6], "range": [1.2, 1.0, 0.9], "range_without_RPBE": [1.2, 1.0, 0.9]}}, "backward": {"rev-vdW-DF2_zero_point_change_to_the_top_eV": 0.01, "rev-vdW-DF2_prefactor_over_the_top_at_300_°C_per_s": "1.8e+13", "log10_rate_constant_per_s": {"rev-vdW-DF2": [-0.5, 1.9, 3.7], "r²SCAN+rVV10": [-1.3, 1.3, 3.1], "optB88-vdW": [-0.9, 1.6, 3.4], "RPBE": [0.1, 2.4, 4.1], "range": [1.4, 1.1, 1.0], "range_without_RPBE": [0.8, 0.6, 0.6]}}}, "in_rev-vdW-DF2": {"apart": {"CH3NH*": "N to 2 Al", "CH2NH*": "C to 1 Al; N to 2 Al", "H*": "H to 1 Al"}, "along_the_path": {"before": {"eV_against_the_top_on_the_structures_mesh": -1.31, "parting_C1–H4_Å": 1.1, "bonded": "N to 2 Al"}, "top": {"eV_against_the_top_on_the_structures_mesh": 0.0, "parting_C1–H4_Å": 2.12, "bonded": "H to 1 Al; N to 1 Al"}, "after": {"eV_against_the_top_on_the_structures_mesh": -0.02, "parting_C1–H4_Å": 2.69, "bonded": "H to 1 Al; N to 1 Al"}}, "at_the_top": {"bonds_to_the_slab_Å": {"H4–Al(s)": [1.66], "N5–Al(s)": [1.96]}, "own_bonds_Å": {"C1–H2": 1.09, "C1–H3": 1.09, "C1–N5": 1.3, "N5–H6": 1.02}, "bader_charge_e": -0.93, "bader_charges_e": {"C1": 0.61, "H2": 0.06, "H3": 0.06, "H4": -0.65, "N5": -1.39, "H6": 0.37}, "work_function_eV": {"clean": 3.87, "with_it": 3.42}, "largest_move_of_a_slab_atom_Å": 0.22, "wavenumbers_cm-1": "95i 102 209 228 347 396 568 581 922 970 1058 1344 1362 1492 1537 3008 3111 3380", "structure_Å": "C1 0.00 0.00 2.76; H2 0.13 1.01 2.37; H3 0.35 -0.22 3.77; H4 1.89 -0.12 1.83; N5 -0.72 -0.85 2.08; H6 -0.86 -1.75 2.54; Al(s) 2.03 0.03 0.18; Al(s) -0.95 -0.86 0.14"}}, "run_times": ["a search for a fragment's poses with the learned potential PET-MAD (96 atoms): 249 s on 16 vCPUs (AMD EPYC).", "a search for a step's saddles with the learned potential PET-MAD (96 atoms): 1,111 s on 16 vCPUs (AMD EPYC).", "rev-vdW-DF2 search for a saddle and its ends in our DFT code, with the learned potential PET-MAD choosing the steps (96 atoms): 756 s on 16 vCPUs (AMD EPYC).", "rev-vdW-DF2 relaxation of a slab in our DFT code (90 atoms): 31 s on 16 vCPUs (AMD EPYC).", "rev-vdW-DF2 single point on a slab in our DFT code, with a search for lower electronic states, 3 runs (90 to 96 atoms): 43 to 650 s each on 16 vCPUs (AMD EPYC, Intel Xeon).", "r²SCAN+rVV10 single point on a slab in our DFT code, with a search for lower electronic states, 2 runs (90 to 96 atoms): 135 to 177 s each on 16 vCPUs (AMD EPYC).", "optB88-vdW single point on a slab in our DFT code, with a search for lower electronic states, 2 runs (90 to 96 atoms): 32 to 73 s each on 16 vCPUs (AMD EPYC).", "RPBE single point on a slab in our DFT code, with a search for lower electronic states, 2 runs (90 to 96 atoms): 41 to 42 s each on 16 vCPUs (AMD EPYC).", "searches for saddles and their ends with a learned potential, and not DFT (96 atoms): 15 s on one shared H100.", "rev-vdW-DF2 force constants of an adsorbate by finite differences in our DFT code (96 atoms): 608 s on 16 vCPUs (AMD EPYC)."]}